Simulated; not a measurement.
{"material": "amorphous Ge₀.₈Ba₀.₂O₁.₈ on GaN", "family": "amorphous insulators on GaN and silicon carbide", "design": {"channel": "GaN", "host": "Ge", "guest": "Ba", "share": 0.2, "nitrogen": 0}, "what": "one cell of amorphous Ge₀.₈Ba₀.₂O₁.₈", "formula": "Ba8Ge32O72", "method": "Quenched from the melt with the learned potential PET-MAD, which also gave the vibrations, and relaxed with its cell in r²SCAN (our DFT code). The gap with vibrations is from one snapshot, so its difference from the gap at rest is noisy. A gap is at Γ. It passes over one filled level for every 20 anions, and up to as many empty ones that are spread over fewer than ten atoms. The optical permittivity is from r²SCAN in VASP.", "check_against_measurements": {"summary": "Barriers for holes were compared with 18 photoemission values from three groups, mostly of simple oxides on GaN. A change of insulator within one group's values was 0.63 eV off, against 1.03 eV for predicting no change, but among the metal oxides alone it was hardly better than predicting no change. Barriers for electrons failed the same check (1.6 eV off, no better than no change), and oxynitrides, the interface's own dipole and the other properties are unchecked.", "properties": {"barrier for holes": {"bar": "missed, with an error in a change of 0.63 eV, where 0.5 was allowed and predicting no change gives 1.03", "least_change_taken_as_resolved": "0.65 eV"}}, "failed": {"barrier for electrons": "an error in a change of 1.63 eV, against a bar of 0.50 and 1.60 for predicting no change"}}, "known_limit": "Against 12 measured cases on GaN and SiC, ten of this method's conduction edges were within about 0.8 eV, as often high as low. MgO's was about 3 eV too low, and that of an oxide of Al and Ti 1.5 eV too high. So a change in the barrier for electrons between insulators was no better than predicting none.", "caveats": ["By our own rule, a cell is partly crystallised if its cations' strongest Bragg peak is over half a perfect crystal's. Glassy ones have 0.15 to 0.4 of it, and some lie between.", "The hybrid's gaps of these glasses can miss those of real films by about 2 eV either way. Silica's is 9.9 eV against a measured 8.9 (Afanas'ev and Stesmans, 2000), and MgO's barriers on GaN are 2.3 eV for holes and 0.1 for electrons, against a measured 1.2 and 2.8 (Supardan and colleagues, 2019)."], "quench_ps": 13.8, "partly_crystallised": false, "density_g_cm3": 4.33, "optical_permittivity_zz": 2.832, "gap_ev": {"r2scan": 3.296, "hse06": 4.434, "dielectric_dependent_pbe0": 6.23, "dielectric_dependent_pbe0_with_vibrations": 5.912}, "cations": {"Ba": {"anions_around": 6.375, "median_bond_angstrom": 2.796}, "Ge": {"anions_around": 4.156, "median_bond_angstrom": 1.766}}, "largest_force_left_ev_angstrom": 0.05, "structure_from_learned_potential": {"lattice_angstrom": [[12.091, 0.0, 0.0], [0.0, 12.091, 0.0], [0.0, 0.0, 12.091]], "sites_fractional": [["Ba", 0.1181, 0.4651, 0.0007], ["O", 0.6358, 0.0142, 0.3796], ["Ge", 0.2971, 0.0864, 0.2828], ["O", 0.1195, 0.0432, 0.0708], ["Ge", 0.5401, 0.2833, 0.22], ["Ge", 0.9566, 0.6822, 0.8421], ["Ba", 0.523, 0.5215, 0.5866], ["O", 0.1662, 0.2389, 0.9706], ["O", 0.547, 0.2361, 0.7608], ["O", 0.5101, 0.1599, 0.151], ["O", 0.1864, 0.8267, 0.1534], ["Ge", 0.2216, 0.1845, 0.8453], ["Ge", 0.899, 0.7362, 0.451], ["O", 0.4792, 0.5926, 0.9799], ["O", 0.1401, 0.5895, 0.5099], ["O", 0.3292, 0.8634, 0.9856], ["O", 0.7338, 0.74, 0.0086], ["Ge", 0.4989, 0.0297, 0.4389], ["O", 0.7539, 0.5122, 0.0505], ["Ba", 0.7922, 0.3527, 0.4526], ["O", 0.9127, 0.0143, 0.6547], ["O", 0.2562, 0.4405, 0.3688], ["Ba", 0.1045, 0.0589, 0.5189], ["Ge", 0.1157, 0.9483, 0.1828], ["O", 0.6618, 0.1706, 0.981], ["O", 0.1067, 0.1802, 0.7544], ["O", 0.9709, 0.4863, 0.1624], ["O", 0.4127, 0.1173, 0.3678], ["O", 0.8759, 0.8052, 0.8273], ["O", 0.5243, 0.0729, 0.5746], ["Ge", 0.9327, 0.0902, 0.1944], ["Ge", 0.0777, 0.4599, 0.5226], ["O", 0.2655, 0.629, 0.9187], ["O", 0.3268, 0.2382, 0.7649], ["O", 0.8714, 0.708, 0.5925], ["Ge", 0.4542, 0.6157, 0.1176], ["Ge", 0.6993, 0.0967, 0.2803], ["O", 0.9717, 0.9491, 0.2084], ["Ge", 0.7407, 0.818, 0.885], ["O", 0.4265, 0.7525, 0.1603], ["O", 0.0355, 0.7935, 0.4449], ["O", 0.1712, 0.3347, 0.1744], ["Ge", 0.0369, 0.3096, 0.716], ["Ba", 0.9993, 0.9927, 0.8767], ["O", 0.0729, 0.6155, 0.7782], ["O", 0.8528, 0.5864, 0.7832], ["Ba", 0.7745, 0.3677, 0.8703], ["Ge", 0.1751, 0.7049, 0.8365], ["Ge", 0.7444, 0.062, 0.0266], ["Ge", 0.9606, 0.591, 0.2527], ["O", 0.4381, 0.3392, 0.299], ["Ge", 0.3821, 0.7742, 0.722], ["O", 0.2686, 0.7517, 0.3958], ["O", 0.3725, 0.963, 0.2161], ["Ge", 0.329, 0.8564, 0.1314], ["Ge", 0.8546, 0.1405, 0.6912], ["Ge", 0.828, 0.6378, 0.0563], ["O", 0.4714, 0.8875, 0.4215], ["Ge", 0.5172, 0.1601, 0.0064], ["O", 0.8739, 0.116, 0.0631], ["O", 0.4274, 0.8999, 0.777], ["O", 0.4626, 0.5616, 0.3915], ["O", 0.482, 0.0317, 0.9542], ["O", 0.2382, 0.7834, 0.7337], ["O", 0.6541, 0.2322, 0.2981], ["O", 0.174, 0.0022, 0.3056], ["O", 0.1343, 0.3703, 0.6232], ["O", 0.5874, 0.6069, 0.1781], ["O", 0.9456, 0.4762, 0.5824], ["O", 0.7687, 0.9551, 0.9374], ["O", 0.8498, 0.1676, 0.83], ["O", 0.5929, 0.3765, 0.1223], ["O", 0.2749, 0.952, 0.5305], ["O", 0.648, 0.8157, 0.7822], ["Ge", 0.1373, 0.6925, 0.4061], ["O", 0.9357, 0.2473, 0.6252], ["O", 0.3597, 0.5242, 0.1752], ["Ge", 0.3854, 0.4766, 0.3134], ["Ge", 0.173, 0.3305, 0.321], ["O", 0.9452, 0.6217, 0.9759], ["O", 0.7366, 0.4681, 0.2939], ["O", 0.3171, 0.4246, 0.8736], ["O", 0.097, 0.6451, 0.2757], ["O", 0.7914, 0.8195, 0.4135], ["O", 0.2137, 0.1988, 0.367], ["O", 0.5044, 0.4505, 0.801], ["O", 0.9103, 0.6025, 0.391], ["O", 0.0547, 0.3767, 0.4019], ["O", 0.4438, 0.2714, 0.9614], ["O", 0.4158, 0.759, 0.583], ["Ge", 0.3705, 0.9646, 0.8926], ["Ge", 0.8484, 0.571, 0.6394], ["O", 0.072, 0.7861, 0.8965], ["O", 0.4283, 0.6438, 0.7617], ["O", 0.724, 0.1457, 0.6225], ["O", 0.9899, 0.3773, 0.8295], ["Ge", 0.394, 0.5486, 0.8701], ["O", 0.583, 0.312, 0.5361], ["Ge", 0.1569, 0.193, 0.1127], ["Ge", 0.5847, 0.2028, 0.6244], ["Ge", 0.3444, 0.8399, 0.4835], ["Ba", 0.7218, 0.9059, 0.6072], ["O", 0.2899, 0.1538, 0.1548], ["O", 0.7287, 0.5056, 0.6035], ["O", 0.8589, 0.6855, 0.1897], ["O", 0.8415, 0.115, 0.3062], ["Ba", 0.6418, 0.7994, 0.2654], ["O", 0.6937, 0.0135, 0.1585], ["O", 0.0354, 0.1885, 0.2051], ["Ge", 0.674, 0.4872, 0.1721], ["Ge", 0.4317, 0.3246, 0.8244], ["O", 0.2509, 0.0423, 0.8627]]}, "structure_after_r2scan": {"lattice_angstrom": [[12.164, 0.003, 0.155], [0.003, 11.963, -0.593], [0.155, -0.593, 12.087]], "sites_fractional": [["Ba", 0.1194, 0.4659, 0.0199], ["O", 0.6227, 0.9996, 0.3591], ["Ge", 0.2998, 0.0967, 0.2771], ["O", 0.1221, 0.0296, 0.0629], ["Ge", 0.5531, 0.2879, 0.2301], ["Ge", 0.9587, 0.6797, 0.8561], ["Ba", 0.52, 0.5129, 0.5688], ["O", 0.162, 0.231, 0.9724], ["O", 0.5663, 0.2432, 0.7563], ["O", 0.4977, 0.1798, 0.143], ["O", 0.2072, 0.8204, 0.1375], ["Ge", 0.2284, 0.1779, 0.8452], ["Ge", 0.8908, 0.7488, 0.4828], ["O", 0.4764, 0.5931, 0.9604], ["O", 0.1306, 0.6031, 0.5197], ["O", 0.3582, 0.8701, 0.9787], ["O", 0.732, 0.7376, 0.0121], ["Ge", 0.494, 0.0342, 0.4297], ["O", 0.7639, 0.5113, 0.0556], ["Ba", 0.8037, 0.374, 0.4333], ["O", 0.921, 0.0031, 0.6444], ["O", 0.2623, 0.4581, 0.3598], ["Ba", 0.0904, 0.0505, 0.5042], ["Ge", 0.1269, 0.9392, 0.1705], ["O", 0.6761, 0.1682, 0.9847], ["O", 0.1264, 0.1869, 0.7451], ["O", 0.9554, 0.4768, 0.1812], ["O", 0.4084, 0.128, 0.3742], ["O", 0.8781, 0.8046, 0.8531], ["O", 0.5328, 0.0811, 0.5651], ["Ge", 0.931, 0.0626, 0.1739], ["Ge", 0.071, 0.4732, 0.54], ["O", 0.2597, 0.6245, 0.9127], ["O", 0.3531, 0.2095, 0.7846], ["O", 0.8839, 0.7184, 0.6225], ["Ge", 0.4567, 0.6128, 0.1012], ["Ge", 0.6907, 0.0788, 0.2661], ["O", 0.9853, 0.9314, 0.2022], ["Ge", 0.734, 0.7897, 0.8796], ["O", 0.4325, 0.7523, 0.1557], ["O", 0.0255, 0.8063, 0.4636], ["O", 0.1584, 0.3317, 0.1797], ["Ge", 0.0484, 0.3129, 0.7218], ["Ba", 0.0131, 0.9848, 0.8566], ["O", 0.0708, 0.6165, 0.7733], ["O", 0.8485, 0.5855, 0.7962], ["Ba", 0.7769, 0.3552, 0.8793], ["Ge", 0.1736, 0.7044, 0.8395], ["Ge", 0.7316, 0.0385, 0.0104], ["Ge", 0.9469, 0.5975, 0.264], ["O", 0.4648, 0.3699, 0.315], ["Ge", 0.3767, 0.7717, 0.718], ["O", 0.2535, 0.7568, 0.4001], ["O", 0.3844, 0.9747, 0.2117], ["Ge", 0.3474, 0.8608, 0.1228], ["Ge", 0.8675, 0.1345, 0.6864], ["Ge", 0.8263, 0.6455, 0.0634], ["O", 0.4504, 0.8939, 0.4236], ["Ge", 0.5308, 0.184, 0.002], ["O", 0.8727, 0.0486, 0.04], ["O", 0.4404, 0.8963, 0.7713], ["O", 0.4599, 0.5991, 0.3801], ["O", 0.4788, 0.0641, 0.9324], ["O", 0.2364, 0.7922, 0.7496], ["O", 0.6532, 0.2198, 0.3023], ["O", 0.18, 0.0067, 0.2954], ["O", 0.134, 0.3889, 0.6328], ["O", 0.5851, 0.6011, 0.1611], ["O", 0.9349, 0.4809, 0.5904], ["O", 0.7052, 0.9388, 0.9021], ["O", 0.8588, 0.1578, 0.8285], ["O", 0.6284, 0.3602, 0.1341], ["O", 0.2569, 0.9558, 0.556], ["O", 0.66, 0.7501, 0.7669], ["Ge", 0.1237, 0.6986, 0.4164], ["O", 0.9504, 0.2417, 0.6295], ["O", 0.3668, 0.5201, 0.1622], ["Ge", 0.3892, 0.4978, 0.304], ["Ge", 0.1756, 0.3421, 0.3242], ["O", 0.9489, 0.6233, 0.9876], ["O", 0.7169, 0.5094, 0.3095], ["O", 0.3201, 0.4149, 0.8812], ["O", 0.0843, 0.6507, 0.2819], ["O", 0.7742, 0.8209, 0.4593], ["O", 0.2157, 0.2119, 0.3635], ["O", 0.4839, 0.4487, 0.7688], ["O", 0.9027, 0.6136, 0.4061], ["O", 0.0593, 0.3871, 0.4115], ["O", 0.4951, 0.3109, 0.9583], ["O", 0.4052, 0.7597, 0.5759], ["Ge", 0.3767, 0.9725, 0.8876], ["Ge", 0.8375, 0.5846, 0.6516], ["O", 0.0726, 0.7848, 0.914], ["O", 0.4111, 0.6374, 0.7463], ["O", 0.7377, 0.1401, 0.6215], ["O", 0.997, 0.378, 0.843], ["Ge", 0.3842, 0.5448, 0.8548], ["O", 0.6126, 0.3127, 0.5339], ["Ge", 0.1492, 0.185, 0.1108], ["Ge", 0.6056, 0.2071, 0.6176], ["Ge", 0.3299, 0.8468, 0.4931], ["Ba", 0.6895, 0.9142, 0.6476], ["O", 0.2836, 0.1521, 0.1489], ["O", 0.7229, 0.5334, 0.5875], ["O", 0.8516, 0.6915, 0.2024], ["O", 0.8329, 0.0901, 0.2834], ["Ba", 0.6135, 0.7492, 0.3295], ["O", 0.6693, 0.0047, 0.1365], ["O", 0.0148, 0.1808, 0.1841], ["Ge", 0.6812, 0.4925, 0.1752], ["Ge", 0.4426, 0.323, 0.8237], ["O", 0.2493, 0.0328, 0.859]]}, "run_times": ["r²SCAN and HSE06 on the channel's crystal in our DFT code (4 atoms): 11 s on 16 vCPUs (Intel Xeon).", "melt, quench and vibrations of the glass with PET-MAD, 6 runs (112 atoms): 1,061 to 2,265 s each on 4 vCPUs (AMD EPYC, Intel Xeon).", "r²SCAN relaxation of the glass in our DFT code, 6 runs (112 atoms): 229 to 1,703 s each on 16 vCPUs (Intel Xeon).", "levels of the glass in our DFT code, once with HSE06 and twice with dielectric-dependent PBE0, 6 runs (112 atoms): 592 to 1,079 s each on 16 vCPUs (Intel Xeon).", "melt and quench of the insulator on the channel with PET-MAD, 10 runs (289 atoms): 813 to 1,792 s each on 16 vCPUs (AMD EPYC, Intel Xeon).", "r²SCAN relaxation of the stack in our DFT code, 10 runs (379 atoms): 456 to 1,455 s each on 16 vCPUs (Intel Xeon)."]}